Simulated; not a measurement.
{"formula": "Sr3Sc2Bi4", "space_group": "C2/m", "property": "refractive index and optical absorption", "method": {"name": "r²SCAN with spin–orbit coupling, by independent particles, with the shift that would give HSE06's gap without the coupling, and without excitons, local fields or phonons", "program": "dft", "known_error": "In our tests it missed 15 measured gaps of compounds of Tl, Pb or Bi by 0.4 eV on average, mostly too low, and eight refractive indices were 4% too high."}, "notes": ["Each transition is smeared by 0.1 eV, which limits how well an onset is placed.", "The remaining notes are on the crystal's structure and ground state.", "The ground state's two gaps alone don't show whether spin–orbit coupling has inverted the bands.", "Without spin–orbit coupling, the gap in r²SCAN+rVV10 of a compound of Pb, Bi or Po can be far wider than the real one, as it is in PbTe and Bi₂Te₃.", "With spin–orbit coupling a gap in r²SCAN+rVV10 is usually too narrow, unless the bands are inverted, so it needn't be nearer the real one than the gap without."], "values": {"refractive_index_at_long_wavelengths": 3.57, "electronic_permittivity": 12.7, "refractive_index_at_589_nm": 3.51, "refractive_index_at_589_nm_by_polarisation": {"at 50° from a": 3.27, "at 16° from c": 3.75, "along b": 3.56}, "birefringence_at_long_wavelengths": 0.483, "birefringence_at_589_nm": 0.484, "abbe_number": null, "onset_of_direct_absorption_at_1_per_μm_eV": 0.9, "onset_above_band_gap_eV": 0.34, "onset_of_direct_absorption_at_10_per_μm_eV": 1.17, "direct_absorption_at_589_nm_per_μm": 32, "efficiency_of_an_ideal_solar_cell_0.5_μm_thick_by_direct_absorption_percent": 13.7}, "structure": {"cell": {"a": 15.142, "b": 4.785, "c": 10.553, "beta": 124.25}, "sites": [["Sr", "2a", 0, 0, 0], ["Sr", "4i", 0.3657, 0, 0.2636], ["Sc", "4i", 0.3212, 0, 0.6505], ["Bi", "4i", 0.0877, 0, 0.4037], ["Bi", "4i", 0.3224, 0, 0.916]], "relaxed_in": "r²SCAN+rVV10", "starting_structure": "a calculated one from the Alexandria database"}, "ground_state": {"method": "r²SCAN+rVV10", "program": "dft", "energy_above_hull_meV_per_atom": 75, "magnetic_order": "none"}, "notes_on_the_results": {"notes": ["Every transition is moved up by 0.28 eV, which without the coupling would make the least direct gap 0.99 eV, as in HSE06. The coupling narrows r²SCAN's least direct gap by 0.09 eV, to 0.62 eV, which the shift makes 0.90 eV. It narrows r²SCAN's band gap by 0.31 eV, and the same change turns the 0.86 eV in HSE06 into 0.56 eV.", "Up to 8 eV, the mean ε₂, smoothed by 0.1 eV, has peaks of 11 at 2.6 eV and 9.2 at 4.3 eV.", "Light of 589 nm lies above the direct gap, so the index there is the real part of a complex one, which we haven't tested and which can change fast with the wavelength. The mean index doesn't rise from 656 nm to 486, where it is 3.56 and 3.23, so it has no Abbe number.", "Sunlight (AM1.5G) offers 64.5 mA/cm² above the band gap of 0.56 eV, of which a film 500 nm thick on a mirror, with no reflection at its front, absorbs 52.0 by direct transitions. With only the radiative loss of a perfect absorber with that gap, a film's efficiency would be 13.7%.", "Without the coupling, by the same functional and shift, absorption would reach 1 per μm at 1.01 eV, which is 0.15 eV above its band gap of 0.86 eV; at 589 nm the absorption would be 28 per μm and the index 3.67; a film's efficiency would be 25.1%."]}, "run_times": {"this_property": ["r²SCAN single point, 2 runs (9 atoms): 9 s (36 k-points) and 17 s (135 k-points) on 4 vCPUs (AMD EPYC).", "r²SCAN single point with band energies (9 atoms, 81 k-points, bands at 140 k-points): 12 s on 16 vCPUs (AMD EPYC).", "r²SCAN single point with band energies, 2 runs (9 atoms, 81 k-points): 16 s (bands at 15 k-points) and 21 s (bands at 45 k-points) on 4 vCPUs (AMD EPYC).", "HSE06 single point with band energies (9 atoms, 60 k-points, bands at 7 k-points): 25 s on 16 vCPUs (AMD EPYC).", "r²SCAN+SOC single point with band energies (9 atoms, 60 k-points, with a search for the band edges over many further k-points): 20 s on 16 vCPUs (AMD EPYC).", "r²SCAN+SOC ground state and band symmetries (9 atoms, 6×6×6 k-mesh): 93 s on 16 vCPUs (AMD EPYC).", "r²SCAN+SOC single point with independent-particle optics (9 atoms, 135 k-points, 1,080-point k-mesh for the optics, 272 bands): 6.9 min on 16 vCPUs (AMD EPYC).", "r²SCAN single point with independent-particle optics (9 atoms, 135 k-points, 1,080-point k-mesh for the optics, 136 bands): 51 s on 16 vCPUs (AMD EPYC).", "r²SCAN single point with independent-particle optics (9 atoms, 108 k-points, 136 bands, k·p interpolation between the k-points): 59 s on 4 vCPUs (AMD EPYC).", "Together these used 2.9 vCPU-hours."]}}